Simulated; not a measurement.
{"formula": "MgHfB4", "space_group": "Immm", "property": "relaxed structure and formation energy", "method": {"name": "r²SCAN", "program": "dft", "known_error": "On alloys and other crystals with few anions or none in our tests, it missed measured formation enthalpies by 0.05 eV per atom and volumes by 1.5% on average. Its competing phases and elements may have used any of our builds. Put on one zero, their energies agreed within 0.13 meV per atom in nine of ten, but about one magnetic run in fifty ended in another state."}, "notes": ["A learned potential took the relaxation's first steps, and DFT finished it. No distortion of lower symmetry was looked for, except any that an order of spins or orbitals brings, so the crystal may be unstable against one.", "The values with spin–orbit coupling rest on a further run, with no atom moved. All the others leave it out.", "The hull is built from a list of measured and predicted phases of these elements, in the same method. Most of those were relaxed by a learned potential and then loosely by DFT, which in a few left the potential's cell as it was.", "In our tests the cohesive energies of 22 transition metals missed by 0.4 eV per atom on average, and a compound carries its elements' errors in proportion.", "The states at the Fermi level are averaged over about 0.1 eV.", "The formation energy is relative to hcp Mg, hcp Hf and α-rhombohedral B.", "Our list of phases has no other structure of this formula, so none was compared."], "values": {"formation_energy_eV_per_atom": -0.571, "energy_above_hull_meV_per_atom": 55, "cohesive_energy_eV_per_atom": 6.04, "band_gap_eV": 0.0, "states_at_fermi_level_per_eV_per_atom": 0.19, "unenhanced_sommerfeld_coefficient_mJ_per_K2_per_mol_of_atoms": 0.46, "density_g_per_cm3": 6.96, "volume_Å3_per_atom": 9.78, "magnetic_order": "none", "formation_energy_with_spin_orbit_eV_per_atom": -0.571, "band_gap_with_spin_orbit_eV": 0.0, "states_at_fermi_level_with_spin_orbit_per_eV_per_atom": 0.19, "dimensions_of_bonding": 3, "is_polar": false, "nearest_neighbours_Å": {"B–B": 1.79, "Mg–B": 2.49, "Hf–B": 2.5}, "neighbours": {"Mg": "12 B (4 at 2.49 and 8 at 2.53 Å)", "Hf": "12 B (8 at 2.50 and 4 at 2.52 Å), 4 Mg at 3.10 Å and 2 Hf at 3.11 Å", "B": "3 B (2 at 1.79 and 1 at 1.80 Å), 3 Mg (1 at 2.49 and 2 at 2.53 Å) and 3 Hf (2 at 2.50 and 1 at 2.52 Å)"}, "shortest_distances_of_other_pairs_Å": {"Mg–Mg": 3.11}, "lowest_mixture_of_other_formulas": [{"formula": "HfB2", "space_group": "P6/mmm", "share_of_atoms": 0.5, "formation_energy_eV_per_atom": -1.07, "structure_is_from": "the Materials Project"}, {"formula": "MgB2", "space_group": "P6/mmm", "share_of_atoms": 0.5, "formation_energy_eV_per_atom": -0.182, "structure_is_from": "the Materials Project"}], "energy_above_that_mixture_meV_per_atom": 55}, "structure": {"cell": {"a": 3.113, "b": 5.368, "c": 7.021}, "sites": [["Mg", "2a", 0, 0, 0], ["Hf", "2c", 0.5, 0.5, 0], ["B", "8l", 0, 0.3322, 0.2469]], "relaxed_in": "r²SCAN", "before_relaxation": {"source": "a calculated one from the Open Quantum Materials Database", "space_group": "Immm", "cell": {"a": 3.116, "b": 5.367, "c": 7.028}, "sites": [["Mg", "2a", 0, 0, 0], ["Hf", "2c", 0.5, 0.5, 0], ["B", "8l", 0, 0.3321, 0.2472]]}}, "notes_on_the_results": {"notes": ["No moments survive from a start with parallel spins.", "Its electrons could fill whole bands, but these overlap the next by at least 1.98 eV."]}, "run_times": {"relaxation_and_ground_state": ["The learned potential PET-MAD, first guess at the structure, which DFT may not use (6 atoms): 13 s on 4 vCPUs (AMD EPYC).", "r²SCAN single point, 4 runs (6 atoms): from 6 s (540 k-points, light settings) to 11 s (1,536 k-points) on 4 vCPUs (Intel Xeon), summing to 35 s.", "r²SCAN relaxation (6 atoms, 720 k-points, 7 steps): 14 s on 4 vCPUs (Intel Xeon).", "r²SCAN relaxation (6 atoms, 1,536 k-points, 6 steps): 5 s on 16 vCPUs (AMD EPYC).", "r²SCAN single point with band energies (6 atoms, 864 k-points, bands at 573 k-points): 5 s on 16 vCPUs (AMD EPYC).", "r²SCAN single point with density of states (6 atoms, 360 k-points, 2,880-point k-mesh for the density of states): 8 s on 4 vCPUs (Intel Xeon).", "r²SCAN+SOC single point with density of states (6 atoms, 360 k-points, 2,880-point k-mesh for the density of states): 9 s on 16 vCPUs (AMD EPYC).", "Together these used 9.7 vCPU-minutes."]}}